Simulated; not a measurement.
{"formula": "MgZnSe2", "space_group": "R3m", "property": "point defect", "of": {"defect": "Li on Zn's site"}, "method": {"name": "HSE06 supercell at one k-point, with the atoms held where r²SCAN+rVV10 left them after a search in PBEsol, and corrected for its size", "program": "VASP 6.6.1, with our DFT code for the band gap and the permittivities, and pydefect 0.10.1 for the correction", "known_error": "Only two deep acceptors' levels were checked, which were 0.06 and 0.13 eV deeper than measured; it binds localised holes less deeply than our study in r²SCAN, by up to 2 eV in the widest gaps."}, "notes": ["Charges from +1 to −1 were calculated, in a supercell of 48 atoms whose images lie 10.8 Å apart. There, at one mean-value k-point, away from Γ, VASP relaxed nine defect structures with PBEsol, and then, with r²SCAN+rVV10, the best at each charge that the defect held. A relaxation stops, often at its first step in the second functional, once it is predicted to gain under 4 meV more in the first or 8 meV in the second, and that gain is counted. One that runs out of steps may have up to 50 meV left. The size correction (after Kumagai and Oba) uses a static permittivity of 7.7 to 8.2 by axis.", "Only the nearest neighbours are listed, so longer bonds may be left out.", "The remaining notes are on the crystal's structure and ground state.", "The gap in r²SCAN+rVV10 is typically 20 to 30% too narrow, by our tests."], "caution": "Some of these results are doubtful; see the notes after them.", "structure": {"cell": {"a": 4.084, "c": 20.106}, "sites": [["Mg", "3a", 0, 0, 0], ["Zn", "3a", 0, 0, 0.5001], ["Se", "3a", 0, 0, 0.1279], ["Se", "3a", 0, 0, 0.6216]], "relaxed_in": "r²SCAN+rVV10", "starting_structure": "a calculated one from the Alexandria database"}, "values": {"host_band_gap_eV": 2.77, "stable_charges": [0, -1], "further_charges_may_be_stable": true, "transition_levels": [{"charges": "0/-1", "above_valence_band_eV": null, "below_conduction_band_eV": null}]}, "ground_state": {"method": "r²SCAN+rVV10", "program": "our DFT code", "energy_above_hull_meV_per_atom": 32, "magnetic_order": "none"}, "notes_on_the_results": {"notes": ["VASP then ran HSE06 on two of the defect's structures and on the perfect cell, with the atoms held. Those are the states that were stable in r²SCAN or might become so, and the hybrid hasn't tested any other charge. The valence-band top is the perfect cell's highest level, moved by r²SCAN's step from its k-point to the true top, and the gap of 2.8 eV is HSE06's by our DFT code.", "As the Fermi level rises through the gap, the defect's charge goes from 0 to −1. (0/−1) isn't settled: at a charge of 0, the study in r²SCAN, with self-interaction taken out, traps its hole, and the hybrid binds it less than that study does, and by under 0.6 eV if at all, on a structure from that study. It isn't known whether the defect can turn positive.", "Counting from the valence-band top, the study from r²SCAN+rVV10's energies, in the same gap, has (0/−1) at 0.58 eV. That study's energy at a charge of 0 isn't plain r²SCAN's, whose self-interaction tends to spread a carrier. The trapped hole's energy is taken from its orbital, as calculated in the same structure without that carrier.", "At a charge of −1, it has 4 Se at 2.47 to 2.54 Å, where Zn had 4 Se at 2.44 to 2.48 Å.", "With self-interaction taken out, the study in r²SCAN traps a hole 0.58 eV from the valence-band top, at a charge of 0. Methods can differ by half an eV or more on such a carrier, even on one structure.", "These further numbers aren't settled. A state at a charge of 0 isn't counted, since a carrier is bound less than in r²SCAN with its self-interaction taken out. If it is counted, then by HSE06's own states, at 0 and −1, (0/−1) lies 0.19 eV above the valence-band top. The energy of so spread a hole depends on the cell. At its one k-point, the perfect crystal's highest filled level lies 0.10 eV below the valence-band top, and the hole gains up to 0.11 eV by exchange with itself.", "No starting structure put a second hole into the first one's distortion, so a state with two may lie lower than any here, which would deepen its level or add one.", "HSE06 often makes so wide a gap too narrow, by a few tenths of an eV or, in the widest, by over 2 eV, so levels may lie further from one edge or both than is given, and one just inside the true gap may be missed.", "The remaining notes are on the crystal's structure and ground state.", "Another structure of this formula, one from Alexandria in space group Pna2_1, lies 8 meV per atom below the crystal."]}, "run_times": {"this_property": ["Our DFT code, r²SCAN single point, 2 runs (4 atoms): 5 s (108 k-points) and 8 s (500 k-points) on 4 vCPUs (AMD EPYC).", "Our DFT code, r²SCAN single point with band energies, 2 runs (4 atoms, 108 k-points): 4 s (bands at 3 k-points) and 6 s (bands at 68 k-points) on 4 vCPUs (AMD EPYC).", "Our DFT code, HSE06 single point (4 atoms, 108 k-points): 12 s on 16 vCPUs (AMD EPYC).", "Our DFT code, r²SCAN single point with band energies (4 atoms, 196 k-points, bands at 4 k-points): 4 s on 4 vCPUs (AMD EPYC).", "Our DFT code, r²SCAN DFPT Γ-point phonons, permittivity and Born charges with their ground state (4 atoms, 196 k-points, further k-points of its own for the field's response): 30 s on 4 vCPUs (AMD EPYC).", "pydefect, finite-size charge corrections, 17 runs: 2 to 4 s each on 4 vCPUs, summing to 42 s.", "Its runs, timed or not, include those on the perfect crystal, and the semilocal search for the defect's structures."]}}